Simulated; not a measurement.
{"formula": "Sc2Zn6Ge3", "space_group": "P-62m", "property": "optical response and colour of a metal", "method": {"name": "r²SCAN", "program": "dft", "known_error": "In our tests on 21 metals, its reflectance near 633 nm missed the measured one by 4 percentage points in the median, but by 19 to 28 in copper, TiN and AuAl₂, and in an earlier test by 38 in VN."}, "notes": ["The spectrum is that of independent particles, without local fields or spin–orbit coupling. The free electrons' damping isn't calculated, but taken as 0.1 eV. The transitions between bands are smeared by 0.1 eV, and their lifetimes, which would smooth peaks and dips, are left out.", "A reflectance is a flat surface's at normal incidence, and the colour is that of its mirror reflection in daylight. They and ε are means over polarisations. The film is free-standing and has that mean ε, and the sunlight is AM1.5G. The sphere is far smaller than the wavelength, and a value for a range is a mean over photon energy. The dip is the lowest clear local minimum from 390 to 750 nm, and its place is only rough.", "The lowest plasmon is taken as the first energy at which ε₁ rises through zero with an ε₂ under 2, or under 5 if that zero is sharp. The strongest peak of energy loss can lie far higher. Over 8 eV ε₁ often grazes zero, so the plasmon can be many eV wide, and another zero could have counted. Its energy hasn't been tested against measurement."], "values": {"unscreened_plasma_energy_of_free_electrons_eV": 2.24, "least_unscreened_plasma_energy_over_polarisations_eV": 2.09, "polarisation_of_plasmon_and_onset": "along c", "lowest_plasmon_eV": 14.87, "interband_onset_eV": null, "reflectance_percent": {"450 nm": 57, "550 nm": 62, "633 nm": 62, "650 nm": 62}, "permittivity_at_633_nm": {"ε1": 10, "ε2": 42}, "dip_in_reflectance": {"wavelength_nm": 440, "reflectance_percent": 57}, "interband_ε2": {"0.5 eV": 4.5, "0.75 eV": 24, "1 eV": 28, "1.25 eV": 27, "1.5 eV": 31, "2 eV": 41, "3 eV": 25, "5 eV": 10}, "colour_CIELAB": {"L*": 83, "a*": -2, "b*": 3, "C*": 3}, "sunlight_absorbed_by_an_opaque_piece_percent": 42, "daylight_through_a_10_nm_film_percent": 11, "width_of_hyperbolic_range_eV": 0.0, "absorption_of_a_small_sphere_in_water_um2_per_um3": {"400 to 700 nm": 8.8, "700 to 1350 nm": 2.3}, "mean_interband_ε2_from_800_to_2500_nm": 24}, "structure": {"cell": {"a": 7.416, "c": 3.88}, "sites": [["Sc", "2c", "1/3", "2/3", 0], ["Zn", "3f", 0.1933, 0, 0], ["Zn", "3g", 0.7187, 0, 0.5], ["Ge", "3g", 0.3952, 0, 0.5]], "relaxed_in": "r²SCAN", "starting_structure": "a calculated one from the Alexandria database"}, "ground_state": {"method": "r²SCAN", "program": "dft", "energy_above_hull_meV_per_atom": 52, "magnetic_order": "none"}, "notes_on_the_results": {"notes": ["The free electrons' plasma energy is 2.24 eV (2.1 across c and 2.5 along c). The plasmon is given for light polarised along c, where the crystal conducts best. That polarisation's ε₁ first rises through zero at 0.39 eV, but with an ε₂ of 12 that is too damped to count as a plasmon. The lowest zero that is sharp, or has little loss, is the plasmon at 14.87 eV.", "Up to 8 eV, the mean ε₂ of the transitions between bands has a local peak of 43 at 1.9 eV. For light polarised along c, the ε₂ of the transitions between bands is already over 1 at 0.3 eV, the lowest energy that is looked at, so no onset is given. A clear window, in which it stays under 1 just above the plasmon, is looked for only where the plasmon lies under 5 eV.", "At 633 nm, depending on the polarisation, it reflects 60% across c and 65% along c, a contrast of 5 points.", "The absorption of a small sphere of it in water has no strong, clear peak between 0.5 and 5 eV, but rises to 50 μm² per μm³ by 5 eV. The sphere's plasmon needs ε₁ near −3.5 and a small ε₂.", "From 2.06 eV to 2.40 eV, ε₁ is negative for one polarisation and positive for another, and that is the widest of several such stretches. But to count as hyperbolic it has to be larger in size than ε₂ in both, and no such range is 0.05 eV wide. Within that stretch it comes nearest at 2.23 eV, where ε is 6.2 + 38i across c and −5.2 + 32i along c."]}, "run_times": {"this_property": ["r²SCAN single point with independent-particle optics (11 atoms, 396 k-points, 135 bands, k·p interpolation between the k-points): 87 s on 4 vCPUs (AMD EPYC)."]}}